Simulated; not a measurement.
{"material": "amorphous Sb₃₇Se₅₁S₁₂", "family": "selector and phase-change alloys", "design": {"base": "Se", "second": "S", "second_percent": 12, "third": "Sb", "third_percent": 37, "fourth": null, "fourth_percent": 0}, "nominal_atomic_percent": {"S": 12.0, "Sb": 37.0, "Se": 51.0}, "method": "One cell of this glass. A learned potential (a NEP) made a melt of about 100 atoms at 1400 K. The DFT code then cooled it on r²SCAN+rVV10's own forces, from 1200 to 300 K at 14 K/ps under 0.3 GPa, at Γ, with large-core PAW datasets, a cutoff of 300 eV, a smearing of 0.15 eV, steps of 7 fs and a loose convergence of the electrons. It then relaxed the atoms and the volume at 0 K, with its usual datasets. One cell's values scatter about the glass's. The load was chosen to bring six trial glasses near their measured densities when a learned potential cooled them. So fast a quench leaves more disorder than a real glass has, and the composition may really crystallise or unmix. The DFT code calculated the cells in r²SCAN+rVV10 at Γ, without spin. A cell counts as relaxed if no force is over 0.15 eV/Å. A learned potential proposes how the ions follow a strain or a field, and directions in which it slides are pinned. That can leave one cell's modulus a fifth too high. The moduli are Voigt's averages, an upper bound. Neighbours are counted within 0.4 Å of the sum of their covalent radii but not across four-membered rings, and their means are over the atoms. The mean bond length averages each kind of bond's median. The formation energy is from the elements' crystals, in the same build and at the same cutoff but on their own k-meshes, with no correction. The electrons' responses are plain r²SCAN's. ε∞ and the Born charges are by perturbation theory, on a shifted 2×2×2 mesh. The spectrum is the DFT code's, of independent electrons on a 2×2×2 mesh, with the empty bands raised by HSE06's shift. Tauc's line is fitted where α is 100,000 to 400,000 per cm. The index is at 1550 nm, from that spectrum alone. The index leaves out the defects' absorption, below the Tauc gap or under 0.25 eV in r²SCAN. From that cut up to the foot of the range of Tauc's fit, or to 0.2 eV above the cut if that is higher, ε₂ is capped by a curve of Tauc's form, (1 − cut/E)², which is scaled to meet the spectrum there, so that ε₂ falls to zero with no step. That shape is a choice. The cut, and the share of ε₂ that the cap keeps, are the whole glass's. A nearly gapless cell's index can be a fifth from the others'.", "check_against_measurements": "None of these values has been checked against measurements.", "atoms_in_the_cell": {"S": 12, "Sb": 38, "Se": 52}, "density_g_per_cm3": 4.879, "youngs_modulus_gpa": null, "mean_coordination": 2.431, "mean_bond_length_angstrom": 2.581, "formation_energy_ev_per_atom": -0.161, "static_dielectric_constant": 18.193, "refractive_index": 3.037, "tauc_gap_ev": 1.402, "bulk_modulus_gpa": null, "shear_modulus_gpa": null, "electronic_dielectric_constant": 9.404, "hse06_gap_between_levels_at_gamma_ev": 1.245, "failures": [], "structure_relaxed_by_dft": {"cubic_cell_side_angstrom": 14.586, "positions_angstrom": {"S": [[4.659, 0.183, 3.121], [3.673, 7.443, 4.677], [2.817, 3.526, 4.223], [0.274, 1.794, 6.995], [14.053, 5.448, 6.761], [7.714, 12.331, 2.756], [9.036, 9.289, 6.505], [2.924, 10.747, 13.042], [1.883, 7.797, 8.013], [13.38, 8.533, 1.221], [5.178, 4.858, 6.806], [11.469, 12.085, 6.284]], "Sb": [[5.831, 6.105, 10.453], [6.686, 14.341, 1.713], [6.906, 0.598, 11.756], [1.834, 10.248, 10.9], [0.811, 13.478, 9.206], [11.042, 7.699, 1.384], [14.381, 6.377, 0.457], [7.972, 4.231, 8.441], [6.229, 0.841, 8.387], [9.17, 13.634, 4.258], [2.475, 2.036, 11.898], [3.024, 5.459, 2.678], [13.037, 7.442, 10.486], [12.615, 11.254, 13.962], [12.793, 10.223, 7.264], [13.965, 3.425, 5.338], [10.559, 2.238, 12.955], [5.438, 9.925, 2.433], [7.449, 9.976, 8.285], [2.419, 6.197, 12.596], [2.445, 9.167, 6.047], [5.531, 12.453, 5.352], [8.744, 12.237, 13.957], [7.762, 8.48, 1.585], [2.822, 13.569, 1.961], [10.143, 4.115, 2.926], [5.172, 3.111, 4.983], [1.952, 5.556, 7.021], [13.468, 13.874, 2.387], [3.169, 13.849, 6.536], [14.094, 3.588, 9.496], [10.389, 7.261, 6.821], [13.507, 14.321, 6.465], [9.206, 8.238, 10.851], [6.023, 6.664, 5.337], [5.255, 9.9, 13.052], [10.532, 12.735, 8.515], [0.774, 10.277, 2.727]], "Se": [[0.358, 8.552, 4.626], [0.316, 12.317, 11.447], [7.741, 6.465, 12.125], [8.482, 9.597, 13.916], [11.737, 10.658, 9.6], [3.966, 7.811, 11.237], [5.89, 11.669, 11.149], [7.794, 13.202, 6.483], [13.605, 11.73, 3.876], [14.497, 12.862, 0.227], [0.533, 11.294, 7.635], [6.187, 5.022, 3.299], [0.291, 8.479, 12.094], [5.297, 7.788, 0.958], [13.34, 5.109, 11.563], [3.944, 1.649, 7.279], [8.966, 4.889, 0.694], [9.877, 3.018, 9.836], [11.498, 3.077, 6.029], [3.387, 12.952, 8.975], [8.248, 11.957, 11.353], [10.638, 4.775, 13.627], [1.528, 3.069, 14.186], [4.827, 0.701, 13.657], [2.822, 11.642, 3.788], [0.4, 5.207, 2.659], [11.399, 6.362, 3.554], [6.401, 7.577, 8.405], [12.298, 0.033, 8.761], [1.981, 4.428, 9.412], [1.048, 0.553, 3.082], [3.629, 3.592, 0.527], [14.572, 1.621, 11.188], [8.867, 5.308, 6.114], [7.763, 2.225, 6.828], [5.853, 2.56, 10.317], [2.139, 7.456, 0.287], [12.302, 3.166, 1.81], [8.066, 1.232, 3.441], [11.344, 1.313, 0.732], [11.672, 0.977, 4.994], [11.331, 8.212, 12.329], [5.344, 11.702, 0.523], [5.317, 10.32, 6.849], [9.114, 0.791, 9.957], [10.514, 9.853, 2.832], [8.089, 1.849, 13.675], [2.971, 14.209, 12.634], [10.875, 11.687, 1.387], [4.667, 5.007, 13.497], [11.036, 12.99, 12.819], [10.252, 6.405, 9.297]]}}, "notes_on_the_results": {"why_null": "Values of youngs_modulus_gpa, bulk_modulus_gpa and shear_modulus_gpa that aren't known to be sound are left out."}, "run_times": ["melt and quench on a learned NEP in LAMMPS, and an anneal on PET-MAD-S 1.6, of which only 4 hot melts are used here, 6 runs (98 to 102 atoms): 1,059 to 1,266 s each on 4 vCPUs (AMD EPYC).", "r²SCAN+rVV10 dynamics in the DFT code, for one of a quench's four stages, 16 runs (98 to 102 atoms): 229 to 456 s each on one H100.", "r²SCAN+rVV10 relaxation, 4 runs (98 to 102 atoms): 72 to 120 s each on 8 vCPUs (AMD EPYC).", "r²SCAN optical spectrum and HSE06 levels in the DFT code, 4 runs (98 to 102 atoms): 313 to 381 s each on 16 vCPUs (Intel Xeon).", "r²SCAN+rVV10 elastic constants in the DFT code, with the ions' moves proposed by the learned potential PET-MAD-S 1.6, 4 runs (98 to 102 atoms): 183 to 383 s each on 16 vCPUs (AMD EPYC, Intel Xeon).", "r²SCAN response to a field in the DFT code, 4 runs (98 to 102 atoms): 22 to 25 s each on one H100.", "r²SCAN+rVV10 force constants in the DFT code, along moves proposed by the learned potential PET-MAD-S 1.6, 4 runs (98 to 102 atoms): 139 to 387 s each on 16 vCPUs (AMD EPYC, Intel Xeon)."]}